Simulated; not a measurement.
{"formula": "Rb2PbP2O7", "space_group": "C2/c", "property": "refractive index and optical absorption", "method": {"name": "r²SCAN by independent particles, moved to HSE06's gap, without excitons, local fields, phonons or spin–orbit coupling", "program": "dft", "known_error": "In our tests on 54 crystals with direct gaps over 1.2 eV, it missed the refractive index measured below the gap by 3% on average, while Abbe numbers were about a quarter too high, and absorption near the edge was often only half the measured."}, "notes": ["If p, d or f levels of Pb form a band edge, spin–orbit coupling mixes them, which can shrink the spread between polarisations.", "The onsets share the error of HSE06's gap. In our tests on 56 compounds of Tl, Pb or Bi, HSE06 without spin–orbit coupling missed the measured gap by 0.5 eV on average, and was usually too wide.", "Coordinates of k are in the reciprocal axes of the conventional cell.", "The remaining notes are on the crystal's structure and ground state.", "The gap in r²SCAN is typically 20 to 30% too narrow, by our tests.", "With spin–orbit coupling a gap in r²SCAN is usually too narrow, so it needn't be nearer the real one than the gap without."], "caution": "Some of these results are doubtful; see the notes after them.", "structure": {"cell": {"a": 10.297, "b": 5.925, "c": 13.538, "beta": 107.43}, "sites": [["Rb", "8f", 0.1491, 0.2154, 0.6653], ["Pb", "4c", 0.25, 0.25, 0], ["P", "8f", 0.0239, 0.2762, 0.3633], ["O", "4e", 0, 0.1554, 0.25], ["O", "8f", 0.0987, 0.5029, 0.8615], ["O", "8f", 0.1054, 0.1013, 0.438], ["O", "8f", 0.1199, 0.3108, 0.1293]], "relaxed_in": "r²SCAN", "starting_structure": "a calculated one from the Open Quantum Materials Database"}, "values": {"refractive_index_at_long_wavelengths": 1.69, "electronic_permittivity": 2.86, "refractive_index_at_589_nm": 1.71, "refractive_index_at_589_nm_by_polarisation": {"nearly perpendicular to the ab plane": 1.7, "at 5° from a": 1.71, "along b": 1.72}, "birefringence_at_long_wavelengths": 0.02, "birefringence_at_589_nm": 0.021, "abbe_number": 47, "onset_of_direct_absorption_at_1_per_μm_eV": 5.9, "onset_above_band_gap_eV": 0.14, "onset_of_direct_absorption_at_10_per_μm_eV": 6.14, "direct_absorption_at_589_nm_per_μm": 0, "efficiency_of_an_ideal_solar_cell_0.5_μm_thick_by_direct_absorption_percent": 0.0}, "ground_state": {"method": "r²SCAN", "program": "dft", "energy_above_hull_meV_per_atom": 8, "magnetic_order": "none"}, "notes_on_the_results": {"notes": ["Every transition is moved up by 0.89 eV, which makes the least direct gap 5.88 eV, as in HSE06. The band gap in HSE06 is 5.77 eV, and without phonons nothing is absorbed between the two.", "The transition across r²SCAN's least direct gap, at the zone-boundary point k = (1, 0, 0), is allowed: its Kane energy 2|p|²/m is 1.14 eV, as a mean over polarisations.", "Some polarisation reaches 1 per μm at 5.88 eV, and at 6.11 eV all of them do, a spread of 0.23 eV. The first polarisation lies at 29° from a and the last at 13° from c, 88° apart.", "Up to 13 eV, the mean ε₂, smoothed by 0.1 eV, has peaks of 3.0 at 7.4 eV and 2.4 at 11.5 eV.", "Spin–orbit coupling, which is left out, narrows the least direct gap by 0.55 eV, and may move the onsets by as much.", "The remaining notes are on the crystal's structure and ground state.", "The crystal lies 8 meV per atom above another structure of this formula, one built by analogy with a form of Na₂PbP₂O₇, in space group P-1."]}, "run_times": {"this_property": ["HSE06 single point with band energies (24 atoms, 15 k-points, bands at 6 k-points): 44 s on 16 vCPUs (Intel Xeon).", "r²SCAN single point with independent-particle optics (24 atoms, 50 k-points, 165 bands, k·p interpolation between the k-points): 2.1 min on 4 vCPUs (Intel Xeon).", "r²SCAN single point with independent-particle optics (24 atoms, 50 k-points, 1 k-point for the optics, 49 empty bands): 64 s on 4 vCPUs (Intel Xeon).", "Together these used 25 vCPU-minutes."]}}